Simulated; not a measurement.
{"formula": "K2Ba2US6", "space_group": "C2/m", "property": "refractive index and optical absorption", "method": {"name": "r²SCAN+rVV10 by independent particles, moved to HSE06's gap, without excitons, local fields, phonons or spin–orbit coupling", "program": "dft", "known_error": "In our tests on 54 crystals with direct gaps over 1.2 eV, it missed the refractive index measured below the gap by 3% on average, while Abbe numbers were about a quarter too high, and absorption near the edge was often only half the measured."}, "notes": ["The onsets share the error of HSE06's gap. In our three tests on gaps that end in an empty f level, HSE06 without spin–orbit coupling lay 0 to 1.1 eV above the measured optical gap.", "Coordinates of k are in the reciprocal axes of the conventional cell.", "The remaining notes are on the crystal's structure and ground state.", "The gap in r²SCAN+rVV10 is typically 20 to 30% too narrow, by our tests.", "With spin–orbit coupling a gap in r²SCAN+rVV10 is usually too narrow, so it needn't be nearer the real one than the gap without."], "caution": "Some of these results are doubtful; see the notes after them.", "structure": {"cell": {"a": 7.754, "b": 12.764, "c": 7.568, "beta": 109.88}, "sites": [["K", "4g", 0, 0.1766, 0], ["Ba", "4h", 0, 0.3388, 0.5], ["U", "2c", 0, 0, 0.5], ["S", "4i", 0.198, 0, 0.2905], ["S", "8j", 0.2087, 0.1434, 0.7061]], "relaxed_in": "r²SCAN+rVV10", "starting_structure": "a calculated one from the Alexandria database"}, "values": {"refractive_index_at_long_wavelengths": 2.12, "electronic_permittivity": 4.47, "refractive_index_at_589_nm": 2.28, "refractive_index_at_589_nm_by_polarisation": {"nearly perpendicular to the ab plane": 2.18, "at 8° from a": 2.32, "along b": 2.36}, "birefringence_at_long_wavelengths": 0.124, "birefringence_at_589_nm": 0.18, "abbe_number": null, "onset_of_direct_absorption_at_1_per_μm_eV": 2.74, "onset_above_band_gap_eV": 0.37, "onset_of_direct_absorption_at_10_per_μm_eV": 2.84, "direct_absorption_at_589_nm_per_μm": 0, "efficiency_of_an_ideal_solar_cell_0.5_μm_thick_by_direct_absorption_percent": 7.5}, "ground_state": {"method": "r²SCAN+rVV10", "program": "dft", "energy_above_hull_meV_per_atom": 104, "magnetic_order": "none"}, "notes_on_the_results": {"notes": ["Every transition is moved up by 1.17 eV, which makes the least direct gap 2.37 eV, as in HSE06. That is also its band gap.", "The transition across r²SCAN+rVV10's least direct gap, at the zone-boundary point k = (0.5, 0.5, −0.5), is forbidden or nearly so: its Kane energy 2|p|²/m is under 0.01 eV. The first transition at that point whose mean Kane energy is 1 eV or more lies 3.04 eV higher.", "Direct absorption that is under 1 per μm, but can still matter in a thick piece, begins at the least direct gap of 2.37 eV.", "The polarisations' onsets lie close together: their spread, from where one reaches 1 per μm to where all do, is 0.05 eV.", "Up to 9 eV, the mean ε₂, smoothed by 0.1 eV, has peaks of 3.5 at 3.3 eV, 7.5 at 5.6 eV and 4.8 at 8.0 eV.", "The mean index rises by 0.2232 from 656 to 486 nm, for an Abbe number of 5.8, which doesn't count, since the crystal absorbs at or near those wavelengths.", "Sunlight (AM1.5G) offers 7.9 mA/cm² above the band gap of 2.37 eV, of which a film 500 nm thick on a mirror, with no reflection at its front, absorbs 4.0. With only the radiative loss of a perfect absorber with that gap, a film's efficiency would be 7.5%.", "With an empty 5f shell, the real absorption can begin far under HSE06's gap. UO₃'s begins about 1 eV under it (Wei et al., Chem. Sci. 16, 6744, 2025), and uranyl salts absorb from 2.5 eV (Skrodzki et al., Sci. Rep. 8, 11629, 2018), though our HSE06 gives UO₂F₂ a gap of 5.0 eV. If p, d or f levels of uranium form a band edge, spin–orbit coupling mixes them, which can brighten a weak or forbidden transition, though not one that parity forbids. r²SCAN+rVV10 misplaces the f levels of uranium, so the transitions from or to them are unreliable.", "Spin–orbit coupling, which is left out, narrows the least direct gap by 0.20 eV, and may move the onsets by as much."]}, "run_times": {"this_property": ["HSE06 single point with band energies (11 atoms, 45 k-points, bands at 5 k-points): 3.2 min on 16 vCPUs (Intel Xeon).", "r²SCAN+rVV10 single point with independent-particle optics (11 atoms, 60 k-points, 128 bands, k·p interpolation between the k-points): 97 s on 4 vCPUs (Intel Xeon).", "r²SCAN+rVV10 single point with independent-particle optics (11 atoms, 60 k-points, 1 k-point for the optics, 41 empty bands): 60 s on 4 vCPUs (Intel Xeon).", "Together these used 62 vCPU-minutes."]}}